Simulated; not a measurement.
{"formula": "Rb2TbNpO6", "space_group": "Fm-3m", "property": "refractive index and optical absorption", "method": {"name": "r²SCAN by independent particles, moved to HSE06's gap, without excitons, local fields, phonons or spin–orbit coupling", "program": "our DFT code", "known_error": "We have no test with 4f electrons held in the core, and in our tests on 54 other crystals with direct gaps over 1.2 eV, it missed the refractive index measured below the gap by 3% on average."}, "notes": ["The onsets share the error of HSE06's gap. In our three tests on gaps that end in an empty f level, HSE06 without spin–orbit coupling lay 0 to 1.1 eV above the measured optical gap.", "Coordinates of k are in the reciprocal axes of the conventional cell.", "The remaining notes are on the crystal's structure and ground state.", "Tb is calculated as trivalent, with its 4f electrons held in the core, so their moment and levels are left out. Its PAW file is pslibrary's, regenerated with an added f projector that was set by agreement with VASP.", "With spin–orbit coupling a gap in r²SCAN is usually too narrow, so it needn't be nearer the real one than the gap without.", "The ground state's values with spin–orbit coupling are our DFT code's without it, plus the changes that VASP finds in r²SCAN, since our DFT code can't add it with our PAW files that hold 4f electrons in the core."], "caution": "Some of these results are doubtful; see the notes after them.", "values": {"refractive_index_at_long_wavelengths": 2.04, "electronic_permittivity": 4.17, "refractive_index_at_589_nm": 2.12, "abbe_number": 17, "onset_of_direct_absorption_at_1_per_μm_eV": 3.89, "onset_above_band_gap_eV": 0.82, "onset_of_direct_absorption_at_10_per_μm_eV": 3.96, "direct_absorption_at_589_nm_per_μm": 0, "efficiency_of_an_ideal_solar_cell_0.5_μm_thick_by_direct_absorption_percent": 0.6}, "structure": {"cell": {"a": 8.619}, "sites": [["Rb", "8c", 0.25, 0.25, 0.25], ["Tb", "4a", 0, 0, 0], ["Np", "4b", 0.5, 0.5, 0.5], ["O", "24e", 0.2653, 0, 0]], "relaxed_in": "r²SCAN", "starting_structure": "a calculated one from the Alexandria database"}, "ground_state": {"method": "r²SCAN", "program": "our DFT code", "energy_above_hull_meV_per_atom": 22, "magnetic_order_without_4f_moments": "none"}, "notes_on_the_results": {"notes": ["Every transition is moved up by 1.68 eV, which makes the least direct gap 3.08 eV, as in HSE06. That is also its band gap, to within 0.02 eV.", "The transition across r²SCAN's least direct gap, at a point near k = (0.57, 0.48, 0), is forbidden or nearly so: its Kane energy 2|p|²/m is under 0.01 eV. No transition at that point up to 3.0 eV higher has a mean Kane energy of 1 eV.", "Direct absorption that is under 1 per μm, but can still matter in a thick piece, begins at the least direct gap of 3.08 eV.", "Up to 10 eV, the mean ε₂, smoothed by 0.1 eV, has 6 peaks, of which the lowest in energy and the most prominent are 5.5 at 4.3 eV, 4.8 at 5.7 eV, 5.0 at 7.1 eV and 4.2 at 9.3 eV.", "Sunlight (AM1.5G) offers 1.5 mA/cm² above the band gap of 3.07 eV, of which a film 500 nm thick on a mirror, with no reflection at its front, absorbs 0.2. With only the radiative loss of a perfect absorber with that gap, a film's efficiency would be 0.6%. That is as uncertain as the absorption near the edge.", "The shift exceeds the gap that it corrects, so the strength of the absorption near the edge is uncertain. With an empty 5f shell, the real absorption can begin far under HSE06's gap. UO₃'s begins about 1 eV under it (Wei et al., Chem. Sci. 16, 6744, 2025), and uranyl salts absorb from 2.5 eV (Skrodzki et al., Sci. Rep. 8, 11629, 2018), though our HSE06 gives UO₂F₂ a gap of 5.0 eV. If p, d or f levels of Np form a band edge, spin–orbit coupling mixes them, which can brighten a weak or forbidden transition, though not one that parity forbids. The 4f electrons of Tb are held in the core, so every transition from or to them is missing, and the real crystal can absorb light below these onsets. r²SCAN misplaces the f levels of Np, so the transitions from or to them are unreliable.", "Spin–orbit coupling, which is left out, narrows the least direct gap by an estimated 0.36 eV, and may move the onsets by as much. The Abbe number would be lower, with the edge so near to blue light. A solar cell's efficiency could be far from this one.", "The remaining notes are on the crystal's structure and ground state.", "Tb's filled 4f level can really lie above the anions' bands, and narrow the gap greatly. Tb is really tetravalent in oxides such as Na₂TbO₃, but is held trivalent here. By this crystal's formula, its anions need more than three electrons from each Tb, so it may really hold Tb⁴⁺, with another gap, a smaller volume and a lower energy.", "The ground state's band edges weren't searched for again with spin–orbit coupling, so its gap with that may be too wide."]}, "run_times": {"this_property": ["Our DFT code, HSE06 single point with band energies (10 atoms, 5×5×5 k-mesh, bands at 7 k-points): 1.9 min on 16 vCPUs (Intel Xeon).", "Our DFT code, r²SCAN single point with independent-particle optics, 2 runs (10 atoms, 5×5×5 k-mesh): 7 s (1 k-point for the optics, 31 empty bands) and 42 s (51 empty bands, k·p interpolation between the k-points) on 4 vCPUs (Intel Xeon).", "Together these used 34 vCPU-minutes."]}}